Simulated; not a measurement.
{"formula": "Nb3Au", "space_group": "Pm-3n", "property": "magnetic order and moments", "units": {"net spin moment": "μB per formula unit", "spin moment of Nb": "μB"}, "notes": ["An atom's calculated moment is the spin within a sphere whose radius is about 0.4 of its shortest bond. That isn't what is measured: in an ionic crystal it leaves out part of the ion's spin, a tenth in one test. So no difference from a measured moment is worked out.", "The measured volume is a single paper's, mostly at room temperature, and other papers' can differ from it by 1 or 2%.", "A hybrid's magnetic order is among a few collinear orders from r²SCAN's search.", "A ground state's net spin moment is of the spins alone.", "A ground state's spin moment of Nb is of the spin within an atomic sphere.", "A ground state's magnetic order is among collinear orders.", "The starting structure is a measured one from the Crystallography Open Database, with 8 atoms in the primitive cell.", "Each ground state has the lowest of a few collinear magnetic orders, which needn't be the real crystal's.", "A method without structure_from relaxed the crystal itself. Its time sums all of its runs on this crystal, with any search of magnetic orders. A method with structure_from starts from that ground state, whose runs its time leaves out, and so does one with relaxed_again_from, which then relaxes the crystal by its own method. Runs on elements and free atoms, which many crystals share, are mostly left out too. Machines differ, so like runs' times can differ severalfold. K-points are counted before symmetry."], "calculated": {"the local density approximation": [{"method": "LDA", "program": "our DFT code", "values": {"magnetic order": "none", "net spin moment": 0.0, "spin moment of Nb": 0.0}, "volume_above_measured_percent": -3.9, "vCPU_hours": 0.16, "longest_run": "Our DFT code, LDA single point (16 atoms, 128 k-points, spin-polarised, light settings): 38 s on 4 vCPUs (Intel Xeon)"}], "GGAs": [{"method": "AM05", "program": "VASP 6.6.1", "values": {"magnetic order": "none", "net spin moment": 0.0, "spin moment of Nb": 0.0}, "volume_above_measured_percent": -2.2}, {"method": "BLYP", "program": "our DFT code", "values": {"magnetic order": "none", "net spin moment": 0.0, "spin moment of Nb": 0.0}, "volume_above_measured_percent": 6.2, "vCPU_hours": 0.19, "longest_run": "Our DFT code, BLYP single point (16 atoms, 128 k-points, spin-polarised, light settings): 32 s on 4 vCPUs (Intel Xeon)"}, {"method": "PBE", "program": "our DFT code", "values": {"magnetic order": "none", "net spin moment": 0.0, "spin moment of Nb": 0.0}, "volume_above_measured_percent": 1.6, "vCPU_hours": 0.21, "longest_run": "Our DFT code, PBE single point (16 atoms, 128 k-points, spin-polarised, light settings): 43 s on 4 vCPUs (Intel Xeon)"}, {"method": "PBEsol", "program": "our DFT code", "values": {"magnetic order": "none", "net spin moment": 0.0, "spin moment of Nb": 0.0}, "volume_above_measured_percent": -1.9, "vCPU_hours": 0.15, "longest_run": "Our DFT code, PBEsol single point (16 atoms, 128 k-points, spin-polarised, light settings): 18 s on 4 vCPUs (AMD EPYC)"}, {"method": "revPBE", "program": "our DFT code", "values": {"magnetic order": "none", "net spin moment": 0.0, "spin moment of Nb": 0.0}, "volume_above_measured_percent": 2.9, "vCPU_hours": 0.23, "longest_run": "Our DFT code, revPBE single point (16 atoms, 128 k-points, spin-polarised, light settings): 38 s on 4 vCPUs (Intel Xeon)"}, {"method": "RPBE", "program": "our DFT code", "values": {"magnetic order": "none", "net spin moment": 0.0, "spin moment of Nb": 0.0}, "volume_above_measured_percent": 3.4, "vCPU_hours": 0.24, "longest_run": "Our DFT code, RPBE single point (16 atoms, 128 k-points, spin-polarised, light settings): 36 s on 4 vCPUs (Intel Xeon)"}], "GGAs with dispersion forces": [{"method": "BEEF-vdW", "program": "VASP 6.6.1", "values": {"magnetic order": "none", "net spin moment": 0.0, "spin moment of Nb": 0.0}, "volume_above_measured_percent": 2.5}, {"method": "optB86b-vdW", "program": "VASP 6.6.1", "values": {"magnetic order": "none", "net spin moment": 0.0, "spin moment of Nb": 0.0}, "volume_above_measured_percent": -0.2}, {"method": "optB88-vdW", "program": "VASP 6.6.1", "values": {"magnetic order": "none", "net spin moment": 0.0, "spin moment of Nb": 0.0}, "volume_above_measured_percent": 1.5}, {"method": "PBE+D3", "program": "our DFT code", "values": {"magnetic order": "none", "net spin moment": 0.0, "spin moment of Nb": 0.0}, "volume_above_measured_percent": -2.0, "vCPU_hours": 0.19, "longest_run": "Our DFT code, PBE+D3 single point (16 atoms, 128 k-points, spin-polarised, light settings): 30 s on 4 vCPUs (Intel Xeon)"}, {"method": "rev-vdW-DF2", "program": "VASP 6.6.1", "values": {"magnetic order": "none", "net spin moment": 0.0, "spin moment of Nb": 0.0}, "volume_above_measured_percent": 0.0}, {"method": "revPBE+D3", "program": "our DFT code", "values": {"magnetic order": "none", "net spin moment": 0.0, "spin moment of Nb": 0.0}, "volume_above_measured_percent": -3.9, "vCPU_hours": 0.2, "longest_run": "Our DFT code, revPBE+D3 single point (16 atoms, 128 k-points, spin-polarised, light settings): 29 s on 4 vCPUs (Intel Xeon)"}, {"method": "rVV10", "program": "VASP 6.6.1", "values": {"magnetic order": "none", "net spin moment": 0.0, "spin moment of Nb": 0.0}, "volume_above_measured_percent": 4.1}, {"method": "vdW-DF-cx", "program": "VASP 6.6.1", "values": {"magnetic order": "none", "net spin moment": 0.0, "spin moment of Nb": 0.0}, "volume_above_measured_percent": -1.4}, {"method": "vdW-DF2", "program": "VASP 6.6.1", "values": {"magnetic order": "none", "net spin moment": 0.0, "spin moment of Nb": 0.0}, "volume_above_measured_percent": 9.0}, {"method": "vdW-DF3-opt2", "program": "VASP 6.6.1", "values": {"magnetic order": "none", "net spin moment": 0.0, "spin moment of Nb": 0.0}, "volume_above_measured_percent": -0.3}], "meta-GGAs": [{"method": "LAK", "program": "VASP 6.6.1", "qualified_as": {"magnetic order": "undecided"}, "values": {"magnetic order": "ferromagnetic", "net spin moment": 1.23, "spin moment of Nb": 0.25}, "volume_above_measured_percent": 4.7}, {"method": "MS2", "program": "VASP 6.6.1", "values": {"magnetic order": "none", "net spin moment": 0.0, "spin moment of Nb": 0.0}, "volume_above_measured_percent": -1.0}, {"method": "OFR2", "program": "VASP 6.6.1", "values": {"magnetic order": "none", "net spin moment": 0.0, "spin moment of Nb": 0.0}, "volume_above_measured_percent": -0.6}, {"method": "revTPSS", "program": "VASP 6.6.1", "values": {"magnetic order": "none", "net spin moment": 0.0, "spin moment of Nb": 0.0}, "volume_above_measured_percent": -1.1}, {"method": "r²SCAN", "program": "our DFT code", "qualified_as": {"magnetic order": "undecided"}, "values": {"magnetic order": "ferromagnetic", "net spin moment": 0.68, "spin moment of Nb": 0.14}, "volume_above_measured_percent": 0.6, "vCPU_hours": 0.7, "longest_run": "Our DFT code, r²SCAN single point (16 atoms, 128 k-points, spin-polarised, light settings): 2.1 min on 4 vCPUs (Intel Xeon)"}, {"method": "r²SCAN", "program": "VASP 6.6.1", "qualified_as": {"magnetic order": "undecided"}, "values": {"magnetic order": "ferromagnetic", "net spin moment": 0.68, "spin moment of Nb": 0.14}, "volume_above_measured_percent": 0.5}, {"method": "r²SCAN+D3", "program": "our DFT code", "qualified_as": {"magnetic order": "undecided"}, "values": {"magnetic order": "ferromagnetic", "net spin moment": 0.55, "spin moment of Nb": 0.11}, "volume_above_measured_percent": -1.0, "vCPU_hours": 0.29, "longest_run": "Our DFT code, r²SCAN+D3 single point (16 atoms, 128 k-points, spin-polarised, light settings): 61 s on 4 vCPUs (Intel Xeon)"}, {"method": "r²SCAN+D4", "program": "our DFT code", "qualified_as": {"magnetic order": "undecided"}, "values": {"magnetic order": "ferromagnetic", "net spin moment": 0.64, "spin moment of Nb": 0.13}, "volume_above_measured_percent": 0.0, "vCPU_hours": 0.34, "longest_run": "Our DFT code, r²SCAN+D4 single point (16 atoms, 128 k-points, spin-polarised, light settings): 47 s on 4 vCPUs (Intel Xeon)"}, {"method": "r²SCAN+rVV10", "program": "our DFT code", "qualified_as": {"magnetic order": "undecided"}, "values": {"magnetic order": "ferromagnetic", "net spin moment": 0.62, "spin moment of Nb": 0.12}, "volume_above_measured_percent": -0.3, "vCPU_hours": 0.47, "longest_run": "Our DFT code, r²SCAN+rVV10 single point (8 atoms, 256 k-points, spin-polarised, light settings): 30 s on 4 vCPUs (Intel Xeon)"}, {"method": "SCAN", "program": "VASP 6.6.1", "qualified_as": {"magnetic order": "undecided"}, "values": {"magnetic order": "ferromagnetic", "net spin moment": 0.67, "spin moment of Nb": 0.13}, "volume_above_measured_percent": -0.8}], "hybrid functionals": [{"method": "B3LYP", "program": "our DFT code", "qualified_as": {"magnetic order": "its energy against the other sort of order wasn't established"}, "values": {"magnetic order": "ferromagnetic", "net spin moment": 0.94, "spin moment of Nb": 0.18}, "volume_above_measured_percent": 3.7, "vCPU_hours": 4.1, "longest_run": "Our DFT code, B3LYP single point (8 atoms, 5×5×5 k-mesh, spin-polarised): 5.5 min on 16 vCPUs (AMD EPYC)"}, {"method": "HSE06", "program": "our DFT code", "qualified_as": {"magnetic order": "its energy against the other sort of order wasn't established"}, "values": {"magnetic order": "ferromagnetic", "net spin moment": 1.43, "spin moment of Nb": 0.28}, "volume_above_measured_percent": -0.1, "vCPU_hours": 2.2, "longest_run": "Our DFT code, HSE06 relaxation (8 atoms, 5×5×5 k-mesh, spin-polarised, 4 steps): 3.5 min on 16 vCPUs (Intel Xeon)"}, {"method": "HSE06+D3", "program": "our DFT code", "qualified_as": {"magnetic order": "its energy against the other sort of order wasn't established"}, "values": {"magnetic order": "ferromagnetic", "net spin moment": 1.28, "spin moment of Nb": 0.24}, "volume_above_measured_percent": -4.7, "vCPU_hours": 2.9, "longest_run": "Our DFT code, HSE06+D3 relaxation (8 atoms, 5×5×5 k-mesh, spin-polarised, 5 steps): 5.5 min on 16 vCPUs (AMD EPYC)"}, {"method": "HSEsol", "program": "our DFT code", "qualified_as": {"magnetic order": "its energy against the other sort of order wasn't established"}, "values": {"magnetic order": "ferromagnetic", "net spin moment": 1.29, "spin moment of Nb": 0.25}, "volume_above_measured_percent": -2.2, "vCPU_hours": 3.1, "longest_run": "Our DFT code, HSEsol relaxation (8 atoms, 5×5×5 k-mesh, spin-polarised, 5 steps): 4.9 min on 16 vCPUs (Intel Xeon)"}, {"method": "PBE0", "program": "our DFT code", "qualified_as": {"magnetic order": "its energy against the other sort of order wasn't established"}, "values": {"magnetic order": "ferromagnetic", "net spin moment": 0.94, "spin moment of Nb": 0.18}, "volume_above_measured_percent": -0.1, "vCPU_hours": 3.8, "longest_run": "Our DFT code, PBE0 relaxation (8 atoms, 5×5×5 k-mesh, spin-polarised, 4 steps): 7.8 min on 16 vCPUs (Intel Xeon)"}, {"method": "r²SCAN0", "program": "our DFT code", "qualified_as": {"magnetic order": "its energy against the other sort of order wasn't established"}, "values": {"magnetic order": "ferromagnetic", "net spin moment": 1.54, "spin moment of Nb": 0.3}, "volume_above_measured_percent": -0.4, "vCPU_hours": 3.0, "longest_run": "Our DFT code, r²SCAN0 relaxation (8 atoms, 5×5×5 k-mesh, spin-polarised, 5 steps): 5.2 min on 16 vCPUs (Intel Xeon)"}, {"method": "r²SCANh", "program": "our DFT code", "qualified_as": {"magnetic order": "its energy against the other sort of order wasn't established"}, "values": {"magnetic order": "ferromagnetic", "net spin moment": 1.5, "spin moment of Nb": 0.29}, "volume_above_measured_percent": 0.4, "vCPU_hours": 1.9, "longest_run": "Our DFT code, r²SCANh relaxation (8 atoms, 5×5×5 k-mesh, spin-polarised, 4 steps): 3.7 min on 16 vCPUs (Intel Xeon)"}]}}